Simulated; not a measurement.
{"series": "CH3N(CH2)CH2CH2N* → CH2N(CH2)CH2CH2N* + H*, on the clean faces of conductors", "what_changes": "the face", "about": "These values are gathered from the members' own records, and the series may have further members that aren't given here. A pair of members is compared in the methods that have both. The methods disagree on it if two put it in opposite orders, each by more than any stated margin, and it's otherwise too close to tell if one is within that margin. Signs are counted likewise. A percentage is null where the mean size is within the margin. Agreement between methods doesn't show that they're right.", "quantities": [{"quantity": "the reaction's energy, in eV", "methods_and_checks": ["Plane-wave PAW DFT. rev-vdW-DF2 made the structures and vibrations, from starts that learned potentials proposed, and r²SCAN+rVV10, optB88-vdW and RPBE are single points on those structures. optB88-vdW is close kin to rev-vdW-DF2, so their agreement shows little, and RPBE has no dispersion, so it binds large fragments too weakly. A star marks what is adsorbed. Each fragment is alone in its cell on a clean face, where a film that grows is crowded and rough. Energies are electronic, with no zero-point energy unless they say so. Against 9 binding energies of H, O and small molecules on Ru, Rh and Ir, derived from measurements, the mean absolute error was 0.33 eV (29% of the mean size) in rev-vdW-DF2, 0.49 (43%) in r²SCAN+rVV10, 0.33 (29%) in optB88-vdW and 0.29 (25%) in RPBE. In rev-vdW-DF2, all of them were too strong. RPBE's error is mostly that of NH₃ and two alkanes, which it binds too weakly or not at all. In rev-vdW-DF2, 7 differences between them of over 0.2 eV (0.61 on average) were 25% off, and 100% had the right sign. So rev-vdW-DF2 missed our pass mark (0.2 eV and 25%, with differences under 50% off and 85% right in sign). Trends between faces are barely tested. No measured case had a halogen, a precursor or a large ligand, or was on Mo or a compound."], "members": [{"member": "CoSi₂(110)", "rev-vdW-DF2": 0.31, "r²SCAN+rVV10": 0.19, "optB88-vdW": 0.39, "RPBE": 0.44}, {"member": "Ni₂Al₃(10-11)", "rev-vdW-DF2": -0.16, "r²SCAN+rVV10": -0.16, "optB88-vdW": -0.23, "RPBE": -0.08}], "agreement": {"margin": 0.05, "all methods but RPBE": {"on_each_member's_sign": {"agree": 2, "disagree": 0}, "on_each_pair's_order": {"agree": 1, "disagree": 0}}, "all methods": {"on_each_member's_sign": {"agree": 2, "disagree": 0}, "on_each_pair's_order": {"agree": 1, "disagree": 0}}, "r²SCAN+rVV10 against rev-vdW-DF2": {"on_each_member's_sign": {"agree": 2, "disagree": 0}, "on_each_pair's_order": {"agree": 1, "disagree": 0}, "mean_difference": -0.06, "mean_absolute_difference_as_percent_of_the_mean_size": 25.5, "mean_absolute_difference_in_changes_between_members_as_percent_of_their_mean_size": 25.5}, "optB88-vdW against rev-vdW-DF2": {"on_each_member's_sign": {"agree": 2, "disagree": 0}, "on_each_pair's_order": {"agree": 1, "disagree": 0}, "mean_difference": 0.005, "mean_absolute_difference_as_percent_of_the_mean_size": 31.9, "mean_absolute_difference_in_changes_between_members_as_percent_of_their_mean_size": 31.9}, "RPBE against rev-vdW-DF2": {"on_each_member's_sign": {"agree": 2, "disagree": 0}, "on_each_pair's_order": {"agree": 1, "disagree": 0}, "mean_difference": 0.105, "mean_absolute_difference_as_percent_of_the_mean_size": 44.7, "mean_absolute_difference_in_changes_between_members_as_percent_of_their_mean_size": 10.6}}}, {"quantity": "the barrier, as the rise from the reactants to the highest of them, the top and the products, in eV", "methods_and_checks": ["Plane-wave PAW DFT. rev-vdW-DF2 made the structures and vibrations, from starts that learned potentials proposed, and r²SCAN+rVV10, optB88-vdW and RPBE are single points on those structures. optB88-vdW is close kin to rev-vdW-DF2, so their agreement shows little, and RPBE has no dispersion, so it binds large fragments too weakly. A star marks what is adsorbed. Each fragment is alone in its cell on a clean face, where a film that grows is crowded and rough. Energies are electronic, with no zero-point energy unless they say so. Against 15 barriers of small molecules on Ru, Rh, Ir and NiAl, derived from measurements (three are those of functionals that match molecular beams, one of them RPBE), the mean absolute error was 0.41 eV (46% of the mean size) in rev-vdW-DF2, 0.50 (55%) in r²SCAN+rVV10, 0.35 (39%) in optB88-vdW and 0.16 (18%) in RPBE. On average rev-vdW-DF2 put the 7 from the gas 0.56 eV (77%) too low, the 5 splittings on the surface 0.29 eV (31%) too low and the 3 recombinations 0.28 eV (22%) too high. In rev-vdW-DF2, 29 differences between them of over 0.2 eV (0.87 on average) were 58% off, and 86% had the right sign. So rev-vdW-DF2 missed our pass mark (0.2 eV and 25%, with differences under 50% off and 85% right in sign). RPBE met it. Trends between faces are barely tested. No measured case had a halogen, a precursor or a large ligand, or was on Mo or a silicide."], "members": [{"member": "CoSi₂(110)", "rev-vdW-DF2": 1.06, "r²SCAN+rVV10": 1.08, "optB88-vdW": 1.15, "RPBE": 1.27}, {"member": "Ni₂Al₃(10-11)", "rev-vdW-DF2": 1.66, "r²SCAN+rVV10": 1.73, "optB88-vdW": 1.7, "RPBE": 1.76}], "agreement": {"margin": 0.05, "all methods but RPBE": {"on_each_member's_sign": {"agree": 2, "disagree": 0}, "on_each_pair's_order": {"agree": 1, "disagree": 0}}, "all methods": {"on_each_member's_sign": {"agree": 2, "disagree": 0}, "on_each_pair's_order": {"agree": 1, "disagree": 0}}, "r²SCAN+rVV10 against rev-vdW-DF2": {"on_each_member's_sign": {"agree": 2, "disagree": 0}, "on_each_pair's_order": {"agree": 1, "disagree": 0}, "mean_difference": 0.045, "mean_absolute_difference_as_percent_of_the_mean_size": 3.3, "mean_absolute_difference_in_changes_between_members_as_percent_of_their_mean_size": 8.3}, "optB88-vdW against rev-vdW-DF2": {"on_each_member's_sign": {"agree": 2, "disagree": 0}, "on_each_pair's_order": {"agree": 1, "disagree": 0}, "mean_difference": 0.065, "mean_absolute_difference_as_percent_of_the_mean_size": 4.8, "mean_absolute_difference_in_changes_between_members_as_percent_of_their_mean_size": 8.3}, "RPBE against rev-vdW-DF2": {"on_each_member's_sign": {"agree": 2, "disagree": 0}, "on_each_pair's_order": {"agree": 1, "disagree": 0}, "mean_difference": 0.155, "mean_absolute_difference_as_percent_of_the_mean_size": 11.4, "mean_absolute_difference_in_changes_between_members_as_percent_of_their_mean_size": 18.3}}}]}